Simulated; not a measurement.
{"formula": "Cs3K2AgSb2", "space_group": "R-3m", "property": "refractive index and optical absorption", "method": {"name": "r²SCAN+rVV10 by independent particles, moved to HSE06's gap, without excitons, local fields, phonons or spin–orbit coupling", "program": "dft", "known_error": "In our tests on 54 crystals with direct gaps over 1.2 eV, it missed the refractive index measured below the gap by 3% on average, while Abbe numbers were about a quarter too high, and absorption near the edge was often only half the measured."}, "notes": ["The onsets share the error of HSE06's gap. In our tests on 80 compounds of Cu or Ag, HSE06 missed the measured gap by 0.35 eV on average, and was usually too narrow.", "Coordinates of k are in the reciprocal axes of the conventional cell.", "The remaining notes are on the crystal's structure and ground state.", "The gap in r²SCAN+rVV10 is typically 20 to 30% too narrow, by our tests.", "With spin–orbit coupling a gap in r²SCAN+rVV10 is usually too narrow, so it needn't be nearer the real one than the gap without."], "caution": "Some of these results are doubtful; see the notes after them.", "structure": {"cell": {"a": 6.195, "c": 29.209}, "sites": [["Cs", "3a", 0, 0, 0], ["Cs", "6c", 0, 0, 0.1374], ["K", "6c", 0, 0, 0.2852], ["Ag", "3b", 0, 0, 0.5], ["Sb", "6c", 0, 0, 0.4082]], "relaxed_in": "r²SCAN+rVV10", "starting_structure": "a calculated one from the Open Quantum Materials Database"}, "values": {"refractive_index_at_long_wavelengths": 2.54, "electronic_permittivity": 6.46, "refractive_index_at_589_nm": 3.31, "refractive_index_at_589_nm_by_polarisation": {"across c": 3.04, "along c": 3.8}, "birefringence_at_long_wavelengths": 0.309, "birefringence_at_589_nm": 0.759, "abbe_number": null, "onset_of_direct_absorption_at_1_per_μm_eV": 2.12, "onset_above_band_gap_eV": 0.36, "onset_of_direct_absorption_at_10_per_μm_eV": 2.43, "direct_absorption_at_589_nm_per_μm": 0, "efficiency_of_an_ideal_solar_cell_0.5_μm_thick_by_direct_absorption_percent": 16.0}, "ground_state": {"method": "r²SCAN+rVV10", "program": "dft", "energy_above_hull_meV_per_atom": 0, "magnetic_order": "none"}, "notes_on_the_results": {"notes": ["Every transition is moved up by 0.30 eV, which makes the least direct gap 2.12 eV, as in HSE06. The band gap in HSE06 is 1.76 eV, and without phonons nothing is absorbed between the two.", "The transition across r²SCAN+rVV10's least direct gap, at the zone-boundary point k = (0, 0, 1.5), is allowed: its Kane energy 2|p|²/m is 1.33 eV, as a mean over polarisations (0.68 across c and 2.6 along c). Several states lie at each end, and the Kane energy is summed over those at one end.", "The polarisations' onsets lie close together: their spread, from where one reaches 1 per μm to where all do, is 0.01 eV.", "Up to 9 eV, the mean ε₂, smoothed by 0.1 eV, has peaks of 11 at 3.5 eV and 7.5 at 4.4 eV.", "The mean index rises by 1.1114 from 656 to 486 nm, for an Abbe number of 2.1, which doesn't count, since the crystal absorbs at or near those wavelengths.", "Sunlight (AM1.5G) offers 20.7 mA/cm² above the band gap of 1.76 eV, of which a film 500 nm thick on a mirror, with no reflection at its front, absorbs 12.0 by direct transitions. With only the radiative loss of a perfect absorber with that gap, a film's efficiency would be 16.0%. With so indirect a gap a real film also absorbs with a phonon's help, as silicon does, and could be far more efficient.", "Spin–orbit coupling, which is left out, narrows the least direct gap by 0.17 eV, and may move the onsets by as much. The absorption at 589 nm could then be much stronger."]}, "run_times": {"this_property": ["HSE06 single point with band energies (8 atoms, 32 k-points, bands at 2 k-points): 25 s on 16 vCPUs (Intel Xeon).", "r²SCAN+rVV10 single point with independent-particle optics (8 atoms, 64 k-points, 102 bands, k·p interpolation between the k-points): 57 s on 4 vCPUs (Intel Xeon).", "r²SCAN+rVV10 single point with independent-particle optics (8 atoms, 64 k-points, 1 k-point for the optics, 18 empty bands): 47 s on 4 vCPUs (Intel Xeon).", "Together these used 14 vCPU-minutes."]}}